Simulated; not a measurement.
{"formula": "YAgGa2Al2", "space_group": "P-3m1", "property": "orbital make-up of the electronic states", "method": {"name": "r²SCAN, with Löwdin's projections of the states", "program": "our DFT code", "known_error": "In our tests on 61 crystals, our DFT code and VASP agreed within 0.05 eV on a centre and 1 point on a share nine times in ten, but another choice of orbitals often changes a share by 10 to 60% of itself, and typically moves a centre by 0.1 eV, or by 0.3 for an early metal's d and 0.7 for a metal's p."}, "notes": ["Our DFT code projects the states on free atoms' orbitals, made orthogonal by Löwdin's method, and our own script averages over energy, so counts and shares are approximate.", "A shell's centre is the mean energy of the middle 80% of its filled states, over all its element's atoms, and its marks are the means around their 10% and 90% points. Its count includes its share of the bonds, so a formally empty shell has one too.", "Energies are from the Fermi level, and states are counted down to −12 eV, or −17 for Y 4d, Ga 4s, Ga 4p and Al 3p. A shell may have gaps between its marks, so its centre is a mean and needn't be a level. Weight in a distant band can pull a mark far out, and the centre too.", "Densities of states are of both spins, and are converged to about 5%, except beside narrow peaks and in dips. Those at the Fermi level are averaged over about 0.1 eV, so beside a steep edge they take in its tail.", "The rest of the states lies in shells that aren't named, such as most elements' outer s, or in no orbital, as between the atoms. Most metals' empty p shells aren't projected on, so their neighbours' counts and shares take in part of that weight.", "The d shell of Y is wide enough to take in part of the neighbours' states, so its weight in the filled states and at the Fermi level can be too high."], "values": {"filled_shells": {"Y 4d": {"electrons_per_atom": 2.3, "centre_eV": -2.79, "lower_mark_eV": -7.0, "upper_mark_eV": -0.7}, "Ag 4d": {"electrons_per_atom": 9.7, "centre_eV": -6.0, "lower_mark_eV": -7.0, "upper_mark_eV": -4.6}, "Ga 4s": {"electrons_per_atom": 1.1, "centre_eV": -7.18, "lower_mark_eV": -9.8, "upper_mark_eV": -3.0}, "Ga 4p": {"electrons_per_atom": 2.4, "centre_eV": -3.6, "lower_mark_eV": -7.5, "upper_mark_eV": -1.0}, "Al 3p": {"electrons_per_atom": 2.2, "centre_eV": -4.25, "lower_mark_eV": -8.8, "upper_mark_eV": -1.2}}, "states_at_the_fermi_level_per_eV_per_atom": 0.17, "mean_states_per_eV_per_atom_in_ranges_from_the_fermi_level": {"−1.5 to 0 eV": 0.27, "−0.3 to 0 eV": 0.14, "0 to 0.3 eV": 0.26, "0 to 1.5 eV": 0.42}, "shares_at_the_fermi_level_percent": {"Ga 4p": 24, "Y 4d": 18, "Al 3p": 16, "Ga 4s": 13, "Ag 4d": 3, "the rest": 27}, "states_at_the_fermi_level_per_eV_per_atom_of_its_element": {"Y 4d": 0.18, "Ag 4d": 0.03, "Ga 4s": 0.067, "Ga 4p": 0.12, "Al 3p": 0.078}}, "structure": {"cell": {"a": 4.347, "c": 6.789}, "sites": [["Y", "1a", 0, 0, 0], ["Ag", "1b", 0, 0, 0.5], ["Ga", "2d", "1/3", "2/3", 0.241], ["Al", "2d", "1/3", "2/3", 0.6886]], "relaxed_in": "r²SCAN", "starting_structure": "a calculated one from the Alexandria database"}, "ground_state": {"method": "r²SCAN", "program": "our DFT code", "energy_above_hull_meV_per_atom": 81, "magnetic_order": "none"}, "notes_on_the_results": {"notes": ["Within 1.5 eV of the Fermi level the density of states, per eV and atom and averaged over about 0.1 eV, is highest (0.55) at +0.60 eV. Within 1.5 eV of the Fermi level it is lowest (0.14) at −0.15 eV."]}, "run_times": {"this_property": ["Our DFT code, r²SCAN single point with density of states (6 atoms, 600 k-points, 2,890-point k-mesh for the density of states): 13 s on 16 vCPUs (AMD EPYC)."]}}